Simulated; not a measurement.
{"formula": "Cu3NbS4", "space_group": "P-43m", "property": "point defect", "of": {"defect": "Mn on Nb's site"}, "method": {"name": "r²SCAN supercell at one k-point, searched from several starting structures in PBEsol, relaxed in VASP, given its energies by single points in our DFT code, corrected for its size, and set against HSE06's band edges", "program": "VASP 6.6.1 for the supercells' structures, with our DFT code for their energies, our DFT code for the band edges and the permittivity, our DFT code for the search for higher spins, and pydefect 0.10.1 for the correction", "known_error": "Twenty-nine levels of Ti to Cu, nearly all in tetrahedral semiconductors, were 0.2 eV from measured ones on average, but both in gaps of over 3.5 eV were 0.8 too high; formation energies were 0.5 eV off for Schottky and Frenkel pairs, nearly all in halides, and a like calculation of neutral oxygen vacancies was 0.8 eV off. All those tests but the oxygen vacancies' had VASP's energies for the supercells, and not our DFT code's. For those energies the cells weren't relaxed again in our DFT code, which would usually change the energies only slightly. A capture's relaxation and emission peak are more sensitive to that."}, "notes": ["The remaining notes are on the crystal's structure and ground state.", "r²SCAN puts Cu's and Ag's filled d levels too high, so such a compound's gap is typically 0.6 to 1.1 eV too narrow, and can close."], "caution": "Some of these results are doubtful; see the notes after them.", "structure": {"cell": {"a": 5.485}, "sites": [["Cu", "3c", 0, 0.5, 0.5], ["Nb", "1b", 0.5, 0.5, 0.5], ["S", "4e", 0.2568, 0.2568, 0.2568]], "relaxed_in": "r²SCAN", "starting_structure": "a measured one from the Crystallography Open Database"}, "values": {"host_band_gap_eV": 2.63, "stable_charges": [0, -1, -2], "further_charges_may_be_stable": true, "transition_levels": [{"charges": "0/-1", "above_valence_band_eV": 1.77, "below_conduction_band_eV": 0.86}, {"charges": "-1/-2", "above_valence_band_eV": 2.5, "below_conduction_band_eV": 0.13}], "formation_energy_with_fermi_level_at_valence_band_top_eV": {"0": 0.34, "-1": 2.1, "-2": 4.6, "-3": 7.7}, "formation_energy_with_fermi_level_in_mid_gap_eV": 0.34, "growth_for_these_energies": {"favours_the_defect": "most", "chemical_potentials_from_elements_at_0_K_eV": {"Mn": -1.83, "Nb": -3.54}, "in_equilibrium_with": ["solid Cu₃S₂ (structure by analogy)", "solid CuS from our own calculations", "solid CuMn₂S₄ (structure by analogy)"]}, "unpaired_electrons": {"0": 2, "-1": 3, "-2": 4}, "capture_of_a_carrier": {"charge_before": -1, "captures": "hole", "zero_phonon_line_eV": 1.77, "relaxation_energy_eV": 0.17, "mean_phonon_energy_meV": 35, "huang_rhys_factor": null, "classical_barrier_to_nonradiative_capture_eV": null, "emission_peak_if_radiative_eV": 1.6, "emission_width_at_300_K_eV": 0.23}}, "ground_state": {"method": "r²SCAN", "program": "our DFT code", "energy_above_hull_meV_per_atom": 0, "magnetic_order": "none"}, "notes_on_the_results": {"notes": ["Charges from +2 to −4 were calculated, in a supercell of 48 atoms whose images lie 9.5 Å apart. There, at one mean-value k-point, away from Γ, VASP relaxed 36 defect structures with PBEsol, and then, with r²SCAN, the best at each charge that the defect held. A relaxation stops, often at its first step in the second functional, once it is predicted to gain under 4 meV more in the first or 8 meV in the second, and that gain is counted. One that runs out of steps may have up to 50 meV left. The size correction (after Kumagai and Oba) uses a static permittivity of 6.4.", "Aligned by the mean electrostatic potential, HSE06's valence-band top lies 0.63 eV below r²SCAN's, and its conduction-band bottom 0.17 eV above r²SCAN's, whose gap is 1.83 eV with the supercell's settings. Unless it is said below, a deep level stays put while those edges move, so its depth changes by that edge's shift.", "The formation energies and levels are from single points in our DFT code with r²SCAN, at the same k-point, on the structures that VASP relaxed: the perfect cell's and the defect's at charges of +2, 0, −1, −2 and −3. The elements' energies are our DFT code's too, as the chemical potentials are. The structures, the spins, the orbitals that decide which states count and the relaxation that follows a capture are VASP's. So are r²SCAN's own gap and band edges above. Any other structure's energy is VASP's, plus the two codes' difference at the nearest of those charges.", "It isn't known whether the defect can turn positive.", "At a charge of 0, with two unpaired electrons and 86% of the atoms' spin on one Mn, it has 4 S at 2.18 Å and 6 Cu at 2.70 Å, where Nb had 4 S at 2.31 Å and 6 Cu at 2.74 Å. At a charge of −1, with three unpaired electrons and 93% of the atoms' spin on one Mn, it has 4 S at 2.23 to 2.26 Å and 6 Cu at 2.63 to 2.76 Å, where Nb had 4 S at 2.31 Å and 6 Cu at 2.74 Å. At a charge of −2, with four unpaired electrons and 94% of the atoms' spin on one Mn, it has 4 S at 2.29 to 2.35 Å and 6 Cu at 2.68 to 2.72 Å, where Nb had 4 S at 2.31 Å and 6 Cu at 2.74 Å.", "Where a closed shell's last filled and first empty orbitals lay close in energy and were at least partly localised, our DFT code relaxed it in r²SCAN both without spin and as a triplet. For the charge of +2, where they lay 0.05 eV apart, the triplet puts a hole into the valence band, and so isn't counted as a state of the defect; its total energy is 0.63 eV lower than the closed shell's. With the true, wider gap the defect might hold such a triplet, so the spin at +2 is unsure in r²SCAN. No state with opposed spins and no net moment was sought.", "At a charge of −1 the defect can capture a hole from the valence-band top, which frees 1.77 eV. The atoms then move, by 1.2 amu^½ Å in mass-weighted distance, and give 0.17 eV to phonons, so the emission peaks at 1.60 eV. By the forces that set off that motion, the phonons' mean energy is 35 meV. That makes the band 0.18 eV wide at half its height in the cold, and 0.23 eV at 300 K. The classical barrier to capture and the Huang–Rhys factor are too sensitive to the small forces that were left on the initial structure to be given. Any error in HSE06's gap passes into these energies. Stiff modes rule the phonons' mean energy, so a Huang–Rhys factor made from it would be a lower bound. This isn't the light of a transition within Mn's own d or f shells, which wasn't calculated. In our tests in GaN, this method's emission peaks were 0.15 to 0.9 eV too low.", "Where Mn has a partly filled d or f shell, its levels are less sure, since r²SCAN misplaces such a shell. That near the conduction-band bottom, and at so high a charge, (−1/−2) may not lie in the gap at all, given the error of the correction for the cell's size.", "This method gives each carrier all of its band edge's move from r²SCAN to HSE06, or none of it, though a carrier may really take a part. Carriers that several atoms near the defect share are given none, which may leave the calculated state too low at a charge of +2. So the energy at a charge of +2 turns on that, and isn't settled.", "These numbers aren't settled, and are only for information. With the Fermi level at the valence-band top, the formation energy came out at 0.67 eV at a charge of +2.", "With the Fermi level less than 0.52 eV below the conduction-band bottom its energy is below zero, so it would form until it had pushed the Fermi level back.", "At a charge of −3, where it isn't stable, the last carriers may be the band's own, which only so small a cell holds near the defect. The size correction reaches 2.4 eV, so the energy at a charge of −3 is less sure. The level (−1/−2) lies inside r²SCAN's own conduction band, and would leave the gap if it moved with that edge to HSE06's. Only the nearest neighbours are listed, so longer bonds may be left out. HSE06 often makes so wide a gap too narrow, by a few tenths of an eV or, in the widest, by over 2 eV, so levels may lie further from one edge or both than is given, and one just inside the true gap may be missed. The edges' error also passes into the formation energies of charged states, and of those with a shallow or localised carrier."]}, "run_times": {"this_property": ["Our DFT code, r²SCAN single point, 7 runs: from 7 s (8 atoms, 54 k-points) to 5.1 min (48 atoms, 1 k-point, spin-polarised, charged cell) on 4 vCPUs, summing to 15 min.", "Our DFT code, HSE06 single point with band energies (8 atoms, 54 k-points, bands at 5 k-points): 41 s on 16 vCPUs (AMD EPYC).", "Our DFT code, r²SCAN single point with band energies (8 atoms, 108 k-points, bands at 4 k-points): 8 s on 4 vCPUs (AMD EPYC).", "Our DFT code, r²SCAN DFPT Γ-point phonons, permittivity and Born charges with their ground state (8 atoms, 5×5×5 k-mesh, further k-points of its own for the field's response): 19 s on 16 vCPUs (AMD EPYC).", "pydefect, finite-size charge corrections, 36 runs: 1 to 4 s each on 4 vCPUs, summing to 91 s.", "Our DFT code, r²SCAN relaxation of a supercell's atoms, to compare its spins, 2 runs (48 atoms, 1 k-point, 3 steps): 1.9 min and 3.4 min (spin-polarised) on 4 vCPUs (Intel Xeon).", "Its runs, timed or not, include those on the perfect crystal, and any on an element, but not those behind its hull of competing phases."]}}